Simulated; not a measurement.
{"material": "amorphous In₀.₈Ga₀.₂O₁.₅ on InP", "family": "amorphous insulators on silicon, germanium and other cubic channels", "design": {"channel": "InP", "host": "In", "guest": "Ga", "share": 0.2, "nitrogen": 0}, "what": "one periodic stack of amorphous In₀.₈Ga₀.₂O₁.₅ and InP(001), with two interfaces", "formula": "Ga13In101O111P40", "method": "A stack is periodic, with two abrupt interfaces on InP(001), and has no native oxide, interlayer, hydrogen or fixed charge. Both of the channel's faces end in In. The insulator has just enough extra anions to take the electrons of the faces' cut bonds. The insulator was melted and quenched between the faces by the learned potential PET-MAD, with every mass set to 25 u, under restraints that keep the channel whole, its back bonds free of anions, the anions apart and the film unpolarised. Then r²SCAN relaxed it for up to about eight steps at one k-point, with the channel's inner planes held, and lined up the two sides by the potentials at their atoms. The insulator's edges are medians over 6 cells of the glass alone, which PET-MAD quenched and r²SCAN relaxed. They are from PBE0 with 1/ε∞ of exact exchange, in one snapshot of PET-MAD's zero-point and 300 K vibrations. The channel's edges are HSE06's at r²SCAN's lattice, with the valence edge raised as spin–orbit coupling raises r²SCAN's. The code is our DFT code, but for the channel's lattice and spin–orbit shift and the glass's ε∞, which are VASP's.", "check_against_measurements": {"summary": "This method failed its check, against internal photoemission from one group on 12 channels and photoemission from seven groups on silicon. Between channels, a change in the insulator's conduction edge over the channel's valence edge was 0.68 eV off (root mean square), where 0.5 was allowed and predicting no change gives 0.70. A change of insulator was 0.69 eV off for electrons, against 0.64, and 0.87 for holes, against 0.92. Without silica, both were about twice as far off as predicting no change. Against internal photoemission, the conduction edges of insulators other than silica lay 0.5 eV too low on silicon, on average, and 0.5 eV too high on germanium. Barriers for holes were 0.7 eV too high on average, and Al₂O₃'s and HfO₂'s on silicon 0.9 to 2.3 eV too high. Nine of the alloy channels weren't compared, SiGe among them. The channel's gap, which the barrier for electrons subtracts, is unchecked, as are the density, the permittivity and the bonds.", "properties": {}}, "caveats": ["The potential feels no long-range field, and it sets where the ions near the interface end up, and so the interface's dipole. Melting eight pairs again in r²SCAN moved their mean barriers by up to 0.7 eV, and the standard errors leave that out.", "A stack has a gap if r²SCAN gives it over 0.3 eV at its one k-point. The others are averaged in, and the mean is unsound if they are the majority.", "By our own rule, a cell is partly crystallised if its cations' strongest Bragg peak is over half a perfect crystal's. Glassy ones have 0.15 to 0.4 of it, and some lie between.", "The hybrid's gaps of these glasses can miss those of real films by about 2 eV either way. Silica's is 9.9 eV against a measured 8.9 (Afanas'ev and Stesmans, 2000)."], "this_stack": {"electron_barrier_ev": -1.136, "hole_barrier_ev": 2.605, "r2scan_gap_at_one_k_point_ev": 0.305}, "mean_of_all_stacks": {"electron_barrier_ev": -1.061, "hole_barrier_ev": 2.53, "percent_with_a_gap": 60.0}, "partly_crystallised": false, "strongest_bragg_peak_of_the_cations": 0.272, "mean_atom_of_the_channel_faces": {"bonds_to_insulator_anions": 2.438, "bonds_to_insulator_cations": 0.062, "bonds_along_the_face": 0.0, "share_with_under_four_bonds": 0.0}, "largest_force_left_ev_angstrom": 0.058, "quench_ps": 13.8, "structure_from_learned_potential": {"lattice_angstrom": [[11.81, 0.0, 0.0], [0.0, 11.81, 0.0], [0.0, 0.0, 34.65]], "sites_fractional": [["In", 0.0063, 0.0197, 0.4169], ["In", 0.2573, 0.2394, 0.4289], ["In", 0.0003, 0.4912, 0.4392], ["In", 0.2421, 0.7357, 0.4344], ["In", 0.5307, 0.0388, 0.4253], ["In", 0.746, 0.2752, 0.4207], ["In", 0.5427, 0.5342, 0.4316], ["In", 0.7795, 0.7618, 0.4338], ["P", 0.1271, 0.3766, 0.3886], ["P", 0.3825, 0.1286, 0.381], ["P", 0.1357, 0.8725, 0.386], ["P", 0.3865, 0.6328, 0.3905], ["P", 0.6215, 0.3958, 0.3787], ["P", 0.8704, 0.1416, 0.38], ["P", 0.6379, 0.8798, 0.3888], ["P", 0.8899, 0.6271, 0.389], ["In", 0.008, 0.2607, 0.3415], ["In", 0.2545, 0.9998, 0.3414], ["In", 0.004, 0.7517, 0.343], ["In", 0.2544, 0.5021, 0.3456], ["In", 0.5039, 0.2573, 0.3397], ["In", 0.7519, 0.0012, 0.3416], ["In", 0.5062, 0.758, 0.3443], ["In", 0.7624, 0.5124, 0.3417], ["P", 0.125, 0.125, 0.2982], ["P", 0.375, 0.375, 0.2982], ["P", 0.125, 0.625, 0.2982], ["P", 0.375, 0.875, 0.2982], ["P", 0.625, 0.125, 0.2982], ["P", 0.875, 0.375, 0.2982], ["P", 0.625, 0.625, 0.2982], ["P", 0.875, 0.875, 0.2982], ["In", 0.0, 0.0, 0.2556], ["In", 0.25, 0.25, 0.2556], ["In", 0.0, 0.5, 0.2556], ["In", 0.25, 0.75, 0.2556], ["In", 0.5, 0.0, 0.2556], ["In", 0.75, 0.25, 0.2556], ["In", 0.5, 0.5, 0.2556], ["In", 0.75, 0.75, 0.2556], ["P", 0.125, 0.375, 0.213], ["P", 0.375, 0.125, 0.213], ["P", 0.125, 0.875, 0.213], ["P", 0.375, 0.625, 0.213], ["P", 0.625, 0.375, 0.213], ["P", 0.875, 0.125, 0.213], ["P", 0.625, 0.875, 0.213], ["P", 0.875, 0.625, 0.213], ["In", 0.0, 0.25, 0.1704], ["In", 0.25, 0.0, 0.1704], ["In", 0.0, 0.75, 0.1704], ["In", 0.25, 0.5, 0.1704], ["In", 0.5, 0.25, 0.1704], ["In", 0.75, 0.0, 0.1704], ["In", 0.5, 0.75, 0.1704], ["In", 0.75, 0.5, 0.1704], ["P", 0.125, 0.125, 0.1278], ["P", 0.375, 0.375, 0.1278], ["P", 0.125, 0.625, 0.1278], ["P", 0.375, 0.875, 0.1278], ["P", 0.625, 0.125, 0.1278], ["P", 0.875, 0.375, 0.1278], ["P", 0.625, 0.625, 0.1278], ["P", 0.875, 0.875, 0.1278], ["In", 0.005, 0.9976, 0.0838], ["In", 0.2427, 0.2533, 0.083], ["In", 0.0004, 0.4966, 0.0837], ["In", 0.2504, 0.7506, 0.083], ["In", 0.4994, 0.002, 0.0861], ["In", 0.7473, 0.2536, 0.0849], ["In", 0.4999, 0.5007, 0.0862], ["In", 0.7549, 0.7491, 0.0835], ["P", 0.1131, 0.371, 0.0383], ["P", 0.3674, 0.1157, 0.0448], ["P", 0.1255, 0.8735, 0.0389], ["P", 0.3828, 0.6242, 0.0426], ["P", 0.6233, 0.3815, 0.0432], ["P", 0.8739, 0.126, 0.0444], ["P", 0.6353, 0.8889, 0.0437], ["P", 0.8795, 0.6231, 0.0397], ["In", 0.9635, 0.2472, 0.992], ["In", 0.2705, 0.9776, 0.995], ["In", 0.0153, 0.7298, 0.9929], ["In", 0.2468, 0.5055, 0.9997], ["In", 0.4808, 0.2595, 0.007], ["In", 0.7655, 0.0007, 0.9961], ["In", 0.5144, 0.7574, 0.0055], ["In", 0.7418, 0.5096, 0.9977], ["O", 0.1254, 0.8022, 0.6264], ["O", 0.4817, 0.4478, 0.6716], ["In", 0.767, 0.0793, 0.9007], ["O", 0.9612, 0.7589, 0.7743], ["In", 0.3863, 0.6001, 0.784], ["O", 0.5494, 0.2513, 0.616], ["O", 0.5177, 0.999, 0.7947], ["O", 0.2907, 0.103, 0.9524], ["O", 0.5144, 0.809, 0.5357], ["O", 0.787, 0.5402, 0.8043], ["O", 0.9481, 0.577, 0.573], ["O", 0.9423, 0.5544, 0.4947], ["O", 0.6792, 0.4742, 0.9418], ["In", 0.4205, 0.9118, 0.6044], ["In", 0.9949, 0.4265, 0.5402], ["O", 0.4384, 0.7165, 0.8303], ["O", 0.6514, 0.6784, 0.9736], ["O", 0.2778, 0.819, 0.4855], ["O", 0.7074, 0.1513, 0.7603], ["O", 0.7985, 0.6281, 0.7167], ["In", 0.9831, 0.975, 0.9361], ["Ga", 0.5157, 0.0977, 0.8368], ["O", 0.8902, 0.9133, 0.4436], ["In", 0.0618, 0.1934, 0.4999], ["In", 0.4614, 0.1017, 0.7494], ["O", 0.9761, 0.8811, 0.5411], ["O", 0.1775, 0.0802, 0.5273], ["O", 0.7037, 0.9886, 0.5292], ["Ga", 0.5526, 0.9589, 0.5231], ["O", 0.1312, 0.3729, 0.872], ["O", 0.0496, 0.2548, 0.5611], ["In", 0.9589, 0.1379, 0.5984], ["Ga", 0.2413, 0.4733, 0.4826], ["O", 0.3797, 0.733, 0.599], ["O", 0.8463, 0.3927, 0.449], ["In", 0.4978, 0.8199, 0.7032], ["In", 0.1093, 0.3628, 0.6416], ["O", 0.3482, 0.443, 0.8364], ["In", 0.2402, 0.2739, 0.948], ["O", 0.6801, 0.958, 0.9412], ["In", 0.0145, 0.2411, 0.8843], ["O", 0.9316, 0.0121, 0.7914], ["Ga", 0.7769, 0.3606, 0.9272], ["O", 0.7271, 0.1354, 0.6836], ["In", 0.2881, 0.741, 0.9396], ["In", 0.0272, 0.915, 0.7471], ["O", 0.9484, 0.0741, 0.8816], ["O", 0.5866, 0.247, 0.5305], ["O", 0.1367, 0.7141, 0.553], ["In", 0.9758, 0.8696, 0.6578], ["In", 0.6592, 0.539, 0.6922], ["O", 0.719, 0.3949, 0.7161], ["O", 0.3336, 0.4891, 0.7395], ["O", 0.2658, 0.6312, 0.671], ["O", 0.5186, 0.2296, 0.7105], ["O", 0.62, 0.1774, 0.4489], ["O", 0.4031, 0.5978, 0.9285], ["In", 0.5354, 0.9178, 0.9029], ["O", 0.183, 0.6689, 0.9815], ["In", 0.0446, 0.5089, 0.9104], ["O", 0.1122, 0.376, 0.4944], ["O", 0.7916, 0.1279, 0.5826], ["In", 0.7859, 0.6199, 0.6002], ["O", 0.5561, 0.6789, 0.6736], ["Ga", 0.2149, 0.7831, 0.6716], ["O", 0.0787, 0.7857, 0.7018], ["O", 0.069, 0.2247, 0.9436], ["O", 0.7484, 0.7813, 0.5779], ["O", 0.8893, 0.859, 0.899], ["In", 0.2644, 0.0157, 0.9009], ["O", 0.1571, 0.2535, 0.7874], ["O", 0.1491, 0.9163, 0.9389], ["O", 0.8503, 0.3701, 0.9745], ["O", 0.6806, 0.5025, 0.6314], ["In", 0.5167, 0.2299, 0.908], ["O", 0.1733, 0.4597, 0.5892], ["O", 0.7073, 0.246, 0.9016], ["In", 0.3005, 0.4895, 0.8949], ["O", 0.8969, 0.1249, 0.4997], ["O", 0.6389, 0.0218, 0.8632], ["O", 0.1145, 0.1335, 0.4464], ["O", 0.5952, 0.4194, 0.473], ["O", 0.164, 0.5845, 0.4551], ["In", 0.0607, 0.6217, 0.794], ["O", 0.3022, 0.1518, 0.7208], ["In", 0.7644, 0.792, 0.9371], ["Ga", 0.3192, 0.4418, 0.5682], ["O", 0.2346, 0.2434, 0.6337], ["In", 0.8609, 0.9503, 0.501], ["In", 0.0936, 0.6266, 0.6056], ["O", 0.481, 0.9646, 0.4766], ["O", 0.5401, 0.9951, 0.7073], ["O", 0.4361, 0.0714, 0.884], ["O", 0.1609, 0.9927, 0.7793], ["In", 0.6619, 0.7219, 0.5247], ["In", 0.7559, 0.4795, 0.4948], ["In", 0.7576, 0.1993, 0.53], ["In", 0.553, 0.1051, 0.6554], ["O", 0.9769, 0.2435, 0.6463], ["O", 0.71, 0.5683, 0.5454], ["O", 0.3921, 0.8518, 0.9733], ["Ga", 0.6472, 0.5769, 0.8231], ["O", 0.834, 0.3574, 0.532], ["O", 0.6228, 0.7613, 0.9003], ["In", 0.926, 0.1246, 0.687], ["O", 0.8143, 0.7725, 0.4961], ["In", 0.9644, 0.7051, 0.5264], ["In", 0.4908, 0.2785, 0.4796], ["O", 0.3532, 0.2864, 0.558], ["O", 0.3555, 0.8591, 0.8941], ["In", 0.2767, 0.7629, 0.8472], ["O", 0.0843, 0.0219, 0.6896], ["In", 0.9594, 0.6254, 0.6933], ["O", 0.347, 0.3849, 0.4569], ["Ga", 0.6799, 0.2524, 0.7179], ["Ga", 0.4893, 0.2029, 0.5687], ["Ga", 0.5549, 0.4061, 0.6245], ["O", 0.6763, 0.7274, 0.8154], ["O", 0.3446, 0.8649, 0.6717], ["O", 0.948, 0.2336, 0.7354], ["O", 0.6688, 0.8356, 0.7464], ["Ga", 0.2297, 0.1281, 0.7696], ["O", 0.1857, 0.4551, 0.9423], ["O", 0.9051, 0.4001, 0.8963], ["O", 0.2255, 0.6682, 0.7989], ["O", 0.1217, 0.0492, 0.6054], ["O", 0.3642, 0.1632, 0.799], ["O", 0.9951, 0.5992, 0.8545], ["In", 0.7171, 0.9935, 0.728], ["O", 0.8656, 0.098, 0.9548], ["O", 0.5909, 0.9583, 0.6231], ["O", 0.2023, 0.6556, 0.8914], ["O", 0.0519, 0.5251, 0.6535], ["O", 0.9026, 0.7077, 0.6425], ["O", 0.6605, 0.6411, 0.4619], ["In", 0.3751, 0.3408, 0.7066], ["Ga", 0.2135, 0.5334, 0.7083], ["In", 0.7455, 0.9525, 0.5934], ["O", 0.533, 0.256, 0.8453], ["In", 0.8679, 0.1742, 0.786], ["O", 0.3146, 0.5404, 0.5256], ["O", 0.2991, 0.9051, 0.5573], ["In", 0.3242, 0.7299, 0.5387], ["O", 0.0779, 0.5554, 0.7325], ["In", 0.1281, 0.9006, 0.5706], ["In", 0.5426, 0.8232, 0.7955], ["O", 0.9017, 0.2649, 0.8336], ["O", 0.8836, 0.9567, 0.7105], ["O", 0.4433, 0.486, 0.597], ["O", 0.1891, 0.3737, 0.6993], ["O", 0.3512, 0.3081, 0.8994], ["O", 0.3834, 0.0675, 0.6336], ["O", 0.9717, 0.6549, 0.9368], ["In", 0.4242, 0.6141, 0.6403], ["In", 0.5754, 0.6, 0.919], ["O", 0.5913, 0.5015, 0.8663], ["O", 0.1727, 0.1249, 0.8625], ["O", 0.5582, 0.1869, 0.9617], ["O", 0.3491, 0.3592, 0.9854], ["O", 0.3575, 0.1599, 0.4733], ["Ga", 0.5018, 0.4051, 0.8343], ["In", 0.7914, 0.7114, 0.7697], ["In", 0.8965, 0.4438, 0.8355], ["In", 0.0565, 0.0101, 0.8336], ["In", 0.3165, 0.9993, 0.5006], ["In", 0.2175, 0.1803, 0.5766], ["O", 0.8866, 0.8636, 0.978], ["O", 0.8903, 0.9918, 0.6294], ["O", 0.538, 0.4992, 0.7924], ["O", 0.4408, 0.7475, 0.7526], ["In", 0.257, 0.2804, 0.8396], ["O", 0.4663, 0.0516, 0.5561], ["In", 0.0689, 0.3579, 0.7488], ["O", 0.1254, 0.8611, 0.855], ["In", 0.231, 0.085, 0.6641], ["In", 0.0199, 0.7484, 0.8859], ["O", 0.0219, 0.4522, 0.7948]]}, "structure_after_r2scan": {"lattice_angstrom": [[11.81, 0.0, 0.0], [0.0, 11.81, 0.0], [0.0, 0.0, 34.65]], "sites_fractional": [["In", 0.0089, 0.0154, 0.4178], ["In", 0.2513, 0.2276, 0.4293], ["In", 0.9888, 0.4889, 0.437], ["In", 0.2349, 0.7247, 0.4329], ["In", 0.5265, 0.0317, 0.4232], ["In", 0.7435, 0.268, 0.418], ["In", 0.5383, 0.5323, 0.4305], ["In", 0.7772, 0.7586, 0.4332], ["P", 0.1224, 0.3704, 0.3896], ["P", 0.3794, 0.1261, 0.3807], ["P", 0.1353, 0.8689, 0.386], ["P", 0.3826, 0.628, 0.3898], ["P", 0.6184, 0.3939, 0.3786], ["P", 0.8726, 0.1358, 0.3804], ["P", 0.6369, 0.8753, 0.3884], ["P", 0.8867, 0.6261, 0.3882], ["In", 0.006, 0.2583, 0.3409], ["In", 0.2524, 0.9978, 0.3407], ["In", 0.0024, 0.7511, 0.3422], ["In", 0.2499, 0.4965, 0.3454], ["In", 0.5014, 0.255, 0.3392], ["In", 0.7507, 0.9988, 0.3412], ["In", 0.5038, 0.755, 0.3437], ["In", 0.7599, 0.5098, 0.3411], ["P", 0.125, 0.125, 0.2982], ["P", 0.375, 0.375, 0.2982], ["P", 0.125, 0.625, 0.2982], ["P", 0.375, 0.875, 0.2982], ["P", 0.625, 0.125, 0.2982], ["P", 0.875, 0.375, 0.2982], ["P", 0.625, 0.625, 0.2982], ["P", 0.875, 0.875, 0.2982], ["In", 0.0, 0.0, 0.2556], ["In", 0.25, 0.25, 0.2556], ["In", 0.0, 0.5, 0.2556], ["In", 0.25, 0.75, 0.2556], ["In", 0.5, 0.0, 0.2556], ["In", 0.75, 0.25, 0.2556], ["In", 0.5, 0.5, 0.2556], ["In", 0.75, 0.75, 0.2556], ["P", 0.125, 0.375, 0.213], ["P", 0.375, 0.125, 0.213], ["P", 0.125, 0.875, 0.213], ["P", 0.375, 0.625, 0.213], ["P", 0.625, 0.375, 0.213], ["P", 0.875, 0.125, 0.213], ["P", 0.625, 0.875, 0.213], ["P", 0.875, 0.625, 0.213], ["In", 0.0, 0.25, 0.1704], ["In", 0.25, 0.0, 0.1704], ["In", 0.0, 0.75, 0.1704], ["In", 0.25, 0.5, 0.1704], ["In", 0.5, 0.25, 0.1704], ["In", 0.75, 0.0, 0.1704], ["In", 0.5, 0.75, 0.1704], ["In", 0.75, 0.5, 0.1704], ["P", 0.125, 0.125, 0.1278], ["P", 0.375, 0.375, 0.1278], ["P", 0.125, 0.625, 0.1278], ["P", 0.375, 0.875, 0.1278], ["P", 0.625, 0.125, 0.1278], ["P", 0.875, 0.375, 0.1278], ["P", 0.625, 0.625, 0.1278], ["P", 0.875, 0.875, 0.1278], ["In", 0.006, 0.9965, 0.0829], ["In", 0.2395, 0.2546, 0.0834], ["In", 0.9981, 0.4975, 0.0833], ["In", 0.2473, 0.7507, 0.0825], ["In", 0.5002, 0.0009, 0.0871], ["In", 0.7477, 0.2516, 0.0844], ["In", 0.498, 0.5016, 0.0856], ["In", 0.7536, 0.748, 0.0837], ["P", 0.1078, 0.3677, 0.0374], ["P", 0.3682, 0.1163, 0.0463], ["P", 0.1219, 0.869, 0.036], ["P", 0.3726, 0.6177, 0.0408], ["P", 0.6167, 0.3759, 0.0422], ["P", 0.8665, 0.1169, 0.0429], ["P", 0.6253, 0.8807, 0.0435], ["P", 0.8718, 0.6184, 0.0389], ["In", 0.9552, 0.2472, 0.9937], ["In", 0.2817, 0.9753, 0.999], ["In", 0.0026, 0.7214, 0.9905], ["In", 0.2394, 0.4975, 0.9956], ["In", 0.4732, 0.258, 0.0052], ["In", 0.7516, 0.9878, 0.9958], ["In", 0.5029, 0.751, 0.0043], ["In", 0.7313, 0.5043, 0.9969], ["O", 0.1012, 0.7793, 0.6275], ["O", 0.4553, 0.4238, 0.666], ["In", 0.7308, 0.0628, 0.9005], ["O", 0.9301, 0.7357, 0.7729], ["In", 0.3578, 0.5705, 0.7813], ["O", 0.5418, 0.2325, 0.6141], ["O", 0.4863, 0.9756, 0.7941], ["O", 0.2446, 0.0795, 0.9525], ["O", 0.5242, 0.8174, 0.5396], ["O", 0.7548, 0.5215, 0.8061], ["O", 0.9401, 0.5602, 0.5737], ["O", 0.9324, 0.5446, 0.4946], ["O", 0.66, 0.4615, 0.9417], ["In", 0.4334, 0.8858, 0.5926], ["In", 0.9761, 0.4123, 0.5382], ["O", 0.4068, 0.69, 0.8281], ["O", 0.6367, 0.6654, 0.9735], ["O", 0.2726, 0.8037, 0.4848], ["O", 0.6706, 0.1273, 0.7575], ["O", 0.772, 0.6014, 0.7176], ["In", 0.949, 0.9559, 0.9325], ["Ga", 0.4714, 0.0761, 0.8363], ["O", 0.8907, 0.9086, 0.4433], ["In", 0.0773, 0.1843, 0.5061], ["In", 0.4423, 0.0812, 0.7481], ["O", 0.9752, 0.8681, 0.5424], ["O", 0.1877, 0.0729, 0.5335], ["O", 0.7062, 0.9905, 0.5247], ["Ga", 0.556, 0.9594, 0.5181], ["O", 0.0972, 0.3509, 0.869], ["O", 0.0473, 0.2579, 0.5677], ["In", 0.9578, 0.1245, 0.5965], ["Ga", 0.2294, 0.4606, 0.4817], ["O", 0.368, 0.7138, 0.5968], ["O", 0.8356, 0.3903, 0.4475], ["In", 0.4621, 0.7987, 0.7026], ["In", 0.0984, 0.3362, 0.6388], ["O", 0.3191, 0.4224, 0.834], ["In", 0.2179, 0.2577, 0.9474], ["O", 0.652, 0.9404, 0.9419], ["In", 0.9833, 0.2189, 0.8832], ["O", 0.8981, 0.9901, 0.789], ["Ga", 0.7542, 0.3443, 0.9281], ["O", 0.7034, 0.1119, 0.6813], ["In", 0.2683, 0.7286, 0.9361], ["In", 0.9975, 0.8917, 0.7465], ["O", 0.9135, 0.0536, 0.8785], ["O", 0.5863, 0.2368, 0.5272], ["O", 0.1251, 0.6944, 0.5547], ["In", 0.9459, 0.8433, 0.658], ["In", 0.6322, 0.5215, 0.6914], ["O", 0.6849, 0.3724, 0.7142], ["O", 0.317, 0.4614, 0.7341], ["O", 0.24, 0.6129, 0.6698], ["O", 0.4899, 0.2031, 0.7049], ["O", 0.6162, 0.171, 0.4472], ["O", 0.3779, 0.5782, 0.9307], ["In", 0.498, 0.903, 0.9078], ["O", 0.1717, 0.6614, 0.9798], ["In", 0.0211, 0.4871, 0.9083], ["O", 0.1065, 0.3643, 0.4975], ["O", 0.7878, 0.1173, 0.5824], ["In", 0.7737, 0.6045, 0.5999], ["O", 0.5233, 0.6586, 0.673], ["Ga", 0.1823, 0.7607, 0.6747], ["O", 0.0449, 0.7581, 0.7022], ["O", 0.0441, 0.2159, 0.9421], ["O", 0.7519, 0.772, 0.5765], ["O", 0.8574, 0.8343, 0.8963], ["In", 0.2281, 0.9952, 0.9002], ["O", 0.1348, 0.2332, 0.7846], ["O", 0.1037, 0.8775, 0.9254], ["O", 0.8328, 0.3596, 0.9744], ["O", 0.6687, 0.4859, 0.6317], ["In", 0.4883, 0.2117, 0.9061], ["O", 0.1953, 0.452, 0.5997], ["O", 0.6773, 0.2317, 0.9038], ["In", 0.28, 0.4747, 0.8933], ["O", 0.9121, 0.1137, 0.5068], ["O", 0.5965, 0.0078, 0.8656], ["O", 0.1173, 0.1194, 0.4512], ["O", 0.5787, 0.4196, 0.4741], ["O", 0.1551, 0.5757, 0.4555], ["In", 0.0307, 0.6, 0.7932], ["O", 0.2804, 0.1158, 0.7218], ["In", 0.7355, 0.778, 0.9356], ["Ga", 0.3184, 0.4241, 0.5676], ["O", 0.2412, 0.2204, 0.6438], ["In", 0.8688, 0.9419, 0.5007], ["In", 0.0888, 0.6009, 0.607], ["O", 0.4768, 0.9495, 0.4737], ["O", 0.5125, 0.9708, 0.7036], ["O", 0.3951, 0.0557, 0.8842], ["O", 0.1297, 0.9712, 0.7794], ["In", 0.6603, 0.7166, 0.5239], ["In", 0.7429, 0.4718, 0.4933], ["In", 0.7562, 0.1832, 0.5283], ["In", 0.5318, 0.0835, 0.6523], ["O", 0.9682, 0.2189, 0.647], ["O", 0.7028, 0.5612, 0.5451], ["O", 0.3891, 0.8481, 0.9666], ["Ga", 0.6142, 0.5583, 0.8242], ["O", 0.8171, 0.3463, 0.5301], ["O", 0.5859, 0.7458, 0.9014], ["In", 0.9054, 0.0983, 0.685], ["O", 0.8127, 0.7674, 0.4958], ["In", 0.9535, 0.6916, 0.5281], ["In", 0.4862, 0.2706, 0.4767], ["O", 0.3491, 0.2686, 0.5609], ["O", 0.3216, 0.8408, 0.8901], ["In", 0.2449, 0.7404, 0.8428], ["O", 0.0597, 0.9934, 0.6918], ["In", 0.9329, 0.5954, 0.6929], ["O", 0.3359, 0.3719, 0.4574], ["Ga", 0.6517, 0.2287, 0.7145], ["Ga", 0.491, 0.1939, 0.5648], ["Ga", 0.5462, 0.3889, 0.6221], ["O", 0.6443, 0.7079, 0.8153], ["O", 0.2953, 0.8616, 0.6814], ["O", 0.915, 0.2082, 0.734], ["O", 0.6386, 0.8132, 0.7459], ["Ga", 0.2048, 0.1025, 0.7699], ["O", 0.1647, 0.4385, 0.9401], ["O", 0.8784, 0.379, 0.8954], ["O", 0.1978, 0.6391, 0.7951], ["O", 0.118, 0.0308, 0.609], ["O", 0.3382, 0.1381, 0.8003], ["O", 0.9691, 0.5773, 0.8538], ["In", 0.6889, 0.9679, 0.7251], ["O", 0.837, 0.0815, 0.9515], ["O", 0.5853, 0.9443, 0.6192], ["O", 0.1826, 0.6339, 0.8885], ["O", 0.025, 0.4976, 0.6513], ["O", 0.8696, 0.6859, 0.6451], ["O", 0.6567, 0.637, 0.4625], ["In", 0.3398, 0.3068, 0.6945], ["Ga", 0.1909, 0.5089, 0.7076], ["In", 0.7425, 0.9435, 0.591], ["O", 0.5059, 0.2347, 0.8439], ["In", 0.8324, 0.1517, 0.7845], ["O", 0.2999, 0.5238, 0.5258], ["O", 0.2899, 0.8851, 0.5553], ["In", 0.2985, 0.7072, 0.537], ["O", 0.0556, 0.5339, 0.7314], ["In", 0.1224, 0.8812, 0.5744], ["In", 0.5101, 0.8004, 0.7948], ["O", 0.8687, 0.2438, 0.8317], ["O", 0.8541, 0.9304, 0.7083], ["O", 0.4491, 0.4739, 0.5912], ["O", 0.1578, 0.3514, 0.6987], ["O", 0.3224, 0.291, 0.8973], ["O", 0.3638, 0.0342, 0.6267], ["O", 0.9566, 0.634, 0.9363], ["In", 0.3988, 0.5869, 0.6374], ["In", 0.5502, 0.5822, 0.9199], ["O", 0.5543, 0.4824, 0.8668], ["O", 0.1381, 0.1031, 0.8608], ["O", 0.5148, 0.1586, 0.9598], ["O", 0.3339, 0.345, 0.9823], ["O", 0.3556, 0.1474, 0.4738], ["Ga", 0.4726, 0.3827, 0.833], ["In", 0.7609, 0.6886, 0.7702], ["In", 0.8683, 0.4228, 0.8349], ["In", 0.0221, 0.9851, 0.8322], ["In", 0.3126, 0.9867, 0.4999], ["In", 0.2494, 0.1383, 0.5871], ["O", 0.8662, 0.8486, 0.9762], ["O", 0.8836, 0.9777, 0.6287], ["O", 0.512, 0.4775, 0.7918], ["O", 0.4104, 0.7229, 0.7515], ["In", 0.2251, 0.2614, 0.8386], ["O", 0.4615, 0.0436, 0.5518], ["In", 0.038, 0.3326, 0.747], ["O", 0.0859, 0.8251, 0.8444], ["In", 0.2197, 0.0347, 0.6685], ["In", 0.998, 0.7309, 0.8863], ["O", 0.9822, 0.4314, 0.7907]]}, "definitions": "The barrier for holes is the channel's valence edge less the insulator's, and that for electrons is the insulator's conduction edge less the channel's. By our own rule, the glass's valence edge passes over one filled level for every 20 anions, which in oxides usually puts it 0.2 to 0.7 eV under the highest, and with nitrogen can put it further. Its conduction edge passes over up to as many empty levels that are spread over fewer than ten atoms.", "run_times": ["r²SCAN and HSE06 on the channel's crystal in our DFT code (8 atoms): 28 s on 16 vCPUs (AMD EPYC).", "melt, quench and vibrations of the glass with PET-MAD, 6 runs (115 atoms): 1,125 to 2,936 s each on 4 vCPUs (AMD EPYC, Intel Xeon).", "r²SCAN relaxation of the glass in our DFT code, 6 runs (115 atoms): 161 to 411 s each on 16 vCPUs (AMD EPYC, Intel Xeon).", "levels of the glass in our DFT code, once with HSE06 and twice with dielectric-dependent PBE0, 6 runs (115 atoms): 314 to 656 s each on 16 vCPUs (AMD EPYC, Intel Xeon).", "melt and quench of the insulator on the channel with PET-MAD, 10 runs (265 atoms): 1,167 to 1,641 s each on 16 vCPUs (AMD EPYC).", "r²SCAN relaxation of the stack in our DFT code, 10 runs (265 atoms): 251 to 533 s each on 16 vCPUs (AMD EPYC, Intel Xeon)."]}